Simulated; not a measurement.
{"step": "Co(acac)2* → Co(CH3C(O)CHC(CH2)O)(acac)* + H*", "covered_by": "N(CH3)2*, 4 in the cell, or 2.6 a nm²", "abbreviations": {"acac": "acetylacetonate, C5H7O2"}, "face": "CoSi(100)", "about": "Part of a network of reactions for the thermal atomic layer deposition of CoSi on itself. The slab was cut from the crystal at rev-vdW-DF2's lattice (a = 4.419 Å), and is 7.5 Å thick, with its lowest 50% of atoms held and Co and Si outermost. In rev-vdW-DF2 it had the lowest surface energy, by only 1 to 3%, of 29 endings of 6 low-index faces that aren't polar, each in its smallest cell, at chemical potentials midway between those of the film's equilibria with its two neighbouring solids. In rev-vdW-DF2's tests of this slab with Cl, CO and an adatom, a finer k-mesh than the energies' moved an energy of adsorption by up to 0.008 eV (0.5%), a wider cell (where the site was the same) by 0.005 eV (0.3%), and more held layers by 0.01 eV (0.7%), where the percentages are of those energies' mean size. The clean slab has no moment in rev-vdW-DF2, but r²SCAN+rVV10 has a magnetic state that is 20 meV an atom lower, which isn't used.", "method": "Plane-wave PAW DFT in our DFT code. rev-vdW-DF2 made the structures and vibrations, from starts that learned potentials proposed, and r²SCAN+rVV10, optB88-vdW and RPBE are single points on those structures. optB88-vdW is close kin to rev-vdW-DF2, so their agreement shows little. RPBE has no dispersion, so it binds large fragments too weakly, to the slab and to each other. A star marks what is adsorbed. Energies are electronic, with no zero-point energy unless they say so. PET-MAD ran with D3 dispersion. The slab is Co64Si64, with its lowest 64 atoms held, in a cell of 1.56 nm² by 27.5 Å, with a dipole correction. Its k-mesh is 2×2 shifted for structures and 2×2 shifted for energies, which are extrapolated from a Gaussian smearing of 0.2 eV. Each energy had a search for lower electronic states. rev-vdW-DF2's also tested for a magnet, and the other methods have spin only where it found one. In a bond or a structure the slab's atoms are marked (s) and the layer's (l), and z is from the slab's highest atom under the layer alone. Atoms count as bonded within 1.22 times the sum of their covalent radii plus 0.1 Å, and hollows of different stacking aren't told apart. Wavenumbers are with the slab held still, so by the reduced mass the stretch of a bond to one of its atoms is too low, by up to about half where that atom is much the lighter. The layer is held still too, so the stretch of a heavy atom's bond to one of its light atoms can be several times too low. The layer's copies are spectators, and whatever the equation names is added to them. Every structure has that same count, which stay whole on the slab but are arranged anew, and its energy is taken against the layer alone, as its own search arranged it, which needn't be the lowest way. What is added can squeeze the spectators into the rest of a small cell, which can cost more than on a wide face at this coverage. Only a metal atom that is added, bare or in a complex, may bond to spectators, and not if one of its ligands is their like. Any other bond to one counts as another species, and so as another step. Whether such a layer would form, or last at a process's temperature, isn't tested here. Each reactant and product is at its lowest found, in a cell of its own with the whole layer. But Co(acac)2* was sought by landing the free molecule, so a lower form may lie behind a barrier. A path may pass through such a form, and the values still count from the given one.", "the_layer_alone_in_rev-vdW-DF2": {"copies_by_their_bonds": {"N to 1 Co and 1 Si": 4}}, "search": "The learned potential PET-MAD began 18 scans and 40 guesses with the bonds half made, tried tops in 64 further arrangements of the spectators, and refined the lowest. DFT tried 1 of its lowest paths, and a lower one may exist. Moves between sites, of the spectators too, are taken to be faster than the step.", "known_errors": ["Against 15 barriers of small molecules on Ru, Rh, Ir and NiAl, derived from measurements (three are those of functionals that match molecular beams, one of them RPBE), the mean absolute error was 0.41 eV (46% of the mean size) in rev-vdW-DF2, 0.50 (55%) in r²SCAN+rVV10, 0.35 (39%) in optB88-vdW and 0.16 (18%) in RPBE. On average rev-vdW-DF2 put the 7 from the gas 0.56 eV (77%) too low, the 5 splittings on the surface 0.29 eV (31%) too low and the 3 recombinations 0.28 eV (22%) too high. In rev-vdW-DF2, 29 differences between them of over 0.2 eV (0.87 on average) were 58% off, and 86% had the right sign. So rev-vdW-DF2 missed our pass mark (0.2 eV and 25%, with differences under 50% off and 85% right in sign). RPBE met it. Trends between faces are barely tested. No measured case had a halogen, a precursor or a large ligand, or was on Mo or a silicide.", "In all 26 whole reactions that were checked against tabulated enthalpies (of metal halides, carbonyls and RuO₄), all four methods put the way from the gaseous precursor to the film too far uphill, by a mean 1.6 to 1.9 eV a molecule (47% to 57% of the mean size). Their spread doesn't show this error, and how it's shared among the steps is unknown.", "That check is of clean faces. Among spectators only two values were checked, water's binding among O on Ru and CO's barrier to burning among O on Rh (with 0.44 of a layer, against the measured 0.5), and the mean absolute error was 0.18 eV (20% of the mean size) in rev-vdW-DF2, 0.33 (37%) in r²SCAN+rVV10, 0.18 (21%) in optB88-vdW and 0.27 (30%) in RPBE. These are too few for a pass.", "A lower arrangement may exist. A fragment that is no step's reactant has seldom had such a start.", "Of 161 random states and tops on covered faces, a search twice as long from another seed found one lower by over 0.1 eV for 29 (18%), by 1.12 eV at most, and only a higher one for 25. It found one for 1 of the 2 that had none.", "In 14 random cases with no spin in the narrower cells, VASP's r²SCAN+rVV10 gave the saddles' heights over their two ends within 0.008 eV of this program's on average (1.0% of their mean size), and 0.04 eV at worst."], "outcome": "The top is a saddle that was converged on DFT's forces, with a negative curvature along its mode. DFT relaxations from its two sides gave the structures before and after it. Those could stop at 0.05 eV/Å, so either may be a shelf and no true minimum.", "top_above_the_reactants_eV": {"covered": {"rev-vdW-DF2": 0.8, "optB88-vdW": 0.86, "RPBE": 1.52}, "clean": {"rev-vdW-DF2": 0.61, "r²SCAN+rVV10": 0.55, "optB88-vdW": 0.72, "RPBE": 0.86}}, "top_above_the_free_molecule_eV": {"covered": {"rev-vdW-DF2": -0.44, "optB88-vdW": -0.64, "RPBE": 3.18, "range": "3.82 eV, 269% of their mean size (0.20 eV without RPBE)", "signs": "differ, but only by RPBE's"}, "clean": {"rev-vdW-DF2": -2.29, "optB88-vdW": -2.31, "RPBE": 0.64}}, "rise_of_the_top_from_the_clean_face_eV": {"rev-vdW-DF2": 1.85, "r²SCAN+rVV10": 1.86, "optB88-vdW": 1.67, "RPBE": 2.55, "range": "0.88 eV, 44% of their mean size (0.19 eV without RPBE)", "signs": "agree"}, "entrance": "PET-MAD pressed the molecule through the layer onto the slab and lifted it off in several ways, and DFT relaxed only the highest point of the lowest one or two, with the height of its centre held and springs that keep its bonds from stretching far, which can raise it. A point whose layer then moved by over 0.8 Å is passed over, so the easiest way in may be lower. It lay 3.5 Å from the slab, and at -0.29 eV against the free molecule in rev-vdW-DF2. So no clear barrier over the gas was seen, but the potential may hide one further in. The layer moved by up to 0.3 Å in that relaxation, so a point further in may lie higher.", "rates": {"about": "By transition-state theory, at kT/h over the highest in free energy of the top and the two sides, with no tunnelling, diffusion or count of equivalent paths. Where two fragments meet, a constant is per site, and is to be multiplied by both coverages. The adsorbate's atoms vibrate harmonically on a rigid slab, with imaginary modes and those under 50 cm⁻¹ raised to that, which understates the entropy of what is loosely bound. They leave out the layer's own vibrations and the entropy of its arrangements. The products apart have no energy here, so no rise to them is counted.", "°C": [200, 300, 400], "forward": {"rev-vdW-DF2_zero_point_change_to_the_top_eV": -0.07, "rev-vdW-DF2_prefactor_over_the_top_at_300_°C_per_s": "3.0e+11", "log10_rate_constant_per_s": {"rev-vdW-DF2": [3.7, 5.1, 6.0], "r²SCAN+rVV10": [4.7, 5.9, 6.8], "optB88-vdW": [3.1, 4.6, 5.6], "RPBE": [-3.9, -1.3, 0.6], "range": [8.6, 7.2, 6.2], "range_without_RPBE": [1.6, 1.3, 1.2]}}, "from_the_gas": {"about": "Of an ideal gas that is trapped at every collision, and then either leaves or takes this step, on 15 sites a nm². It assumes a free way to where the path begins, which may be a ready hole in the layer, so the real chance may be orders of magnitude lower.", "collisions_per_site_and_s_at_10_Pa": [5000.0, 4600.0, 4200.0], "log10_chance_per_collision_if_the_way_in_is_free": {"rev-vdW-DF2": [-2.5, -3.4, -4.0], "optB88-vdW": [-0.5, -1.7, -2.5], "RPBE": [-41.2, -35.3, -31.2], "range": [40.7, 33.6, 28.7], "range_without_RPBE": [2.0, 1.7, 1.5]}}}, "in_rev-vdW-DF2": {"apart": {"Co(acac)2*": "Co to 1 Co and 1 Si; C to 1 Co (×2); O to 1 Si"}, "along_the_path": {"before": {"eV_against_the_top_on_the_structures_mesh": -0.75, "parting_C11–H14_Å": 1.11, "bonded": "Co to 1 Si; C to 1 Co; O to 1 Co"}, "top": {"eV_against_the_top_on_the_structures_mesh": 0.0, "parting_C11–H14_Å": 1.52, "bonded": "Co to 1 Si; C to 1 Co (×2); H to 1 Co; O to 1 Co"}, "after": {"eV_against_the_top_on_the_structures_mesh": -0.48, "parting_C11–H14_Å": 2.54, "bonded": "Co to 1 Si; C to 1 Co (×2); H to 1 Co and 1 Si; O to 1 Co"}}, "at_the_top": {"bonds_to_the_slab_Å": {"Co1–Si(s)": [2.43], "C8–Co(s)": [2.19], "C11–Co(s)": [2.29], "H14–Co(s)": [1.49], "O29–Co(s)": [2.12]}, "own_bonds_Å": {"C2–C6": 1.51, "Co1–O7": 1.86, "C6–O7": 1.28, "C6–C8": 1.43, "C8–C10": 1.45, "C10–C11": 1.5, "Co1–O15": 1.95, "C10–O15": 1.28, "C16–C20": 1.51, "Co1–O21": 1.88, "C20–O21": 1.28, "C20–C22": 1.4, "C22–C24": 1.39, "C24–C25": 1.5, "Co1–O29": 1.92, "C24–O29": 1.31}, "bader_charge_e": -0.59, "bader_charges_e": {"Co1": 0.92, "C2": 0.01, "C6": 0.74, "O7": -1.09, "C8": -0.14, "C10": 0.77, "C11": -0.12, "O15": -1.11, "C16": 0.02, "C20": 0.75, "O21": -1.08, "C22": -0.05, "C24": 0.67, "C25": -0.0, "O29": -1.12}, "work_function_eV": {"the_layer_alone": 3.68, "with_it": 3.35}, "wavenumbers_cm-1": "794i 58 75 78 79 98 107 126 132 138 159 181 190 196 210 221 241 243 263 267 280 292 300 333 348 354 408 437 447 460 523 525 575 626 635 658 672 701 769 793 867 904 914 935 942 984 995 999 1004 1006 1009 1091 1135 1152 1166 1221 1268 1335 1338 1344 1368 1393 1396 1404 1411 1413 1418 1425 1427 1435 1485 1502 1522 2005 2908 2917 2924 2946 2967 2972 3001 3020 3043 3051 3056 3079 3099", "to_the_nearest_spectators_Å": ["O29–H(l) 2.13", "C20–H(l) 2.45", "H4–H(l) 2.64"], "structure_Å": "Co1 0.00 0.00 2.36; C2 -3.14 2.58 3.22; H3 -3.81 1.76 3.48; H4 -3.65 3.31 2.58; H5 -2.85 3.10 4.16; C6 -1.89 2.05 2.57; O7 -1.56 0.86 2.90; C8 -1.05 2.94 1.83; H9 -1.42 3.97 1.80; C10 0.38 2.82 1.99; C11 1.21 4.07 2.09; H12 0.70 4.73 2.81; H13 2.21 3.82 2.47; H14 1.53 5.39 1.40; O15 0.95 1.68 2.12; C16 -0.82 -2.79 5.31; H17 -1.60 -3.44 4.89; H18 -0.17 -3.38 5.96; H19 -1.33 -2.02 5.91; C20 -0.05 -2.12 4.20; O21 -0.73 -1.34 3.45; C22 1.32 -2.39 4.02; H23 1.81 -3.08 4.70; C24 2.06 -1.89 2.95; C25 3.47 -2.39 2.78; H26 4.01 -2.27 3.73; H27 3.47 -3.46 2.52; H28 3.99 -1.86 1.98; O29 1.61 -1.01 2.10; Si(s) -0.66 -0.07 0.03; Co(s) -1.65 2.06 -0.08; Co(s) 1.45 4.93 -0.02; Co(s) 1.49 -1.20 -0.01; H(l) 3.15 0.44 1.89; H(l) -0.60 -3.97 2.69; H(l) -6.12 4.13 3.03"}}, "notes": ["Each method takes the free molecule at its own lowest spin, with 1 unpaired electron in rev-vdW-DF2, but 3 in r²SCAN+rVV10. On the surface they all began from rev-vdW-DF2's spin, so one that favours another may bind it too weakly, by up to several tenths of an eV.", "In RPBE the reactant lies above the free molecule at this structure, so barriers and rates from that state mean little there."], "notes_on_the_results": {"doubts": ["Co(acac)2* has a moment, but r²SCAN+rVV10 would make the whole slab a magnet. So that method ran without spin, and its energy includes rev-vdW-DF2's change with spin, of -0.40 eV."]}, "run_times": ["a search for a fragment's layers with the learned potential PET-MAD (218 atoms): 4,322 s on 16 vCPUs (AMD EPYC).", "anneals by molecular dynamics, and relaxations with a learned potential, and not DFT (164 atoms): 59 s on one shared H100.", "relaxations with a learned potential, and not DFT (164 atoms): 1 s on one shared H100.", "rev-vdW-DF2 relaxation of a slab in our DFT code, 4 runs (164 atoms): 173 to 251 s each on 16 vCPUs (Intel Xeon).", "rev-vdW-DF2 single point on a slab in our DFT code, with a search for lower electronic states, 4 runs (164 to 193 atoms): 137 to 1,670 s each on 16 vCPUs (AMD EPYC, Intel Xeon).", "a search for a fragment's poses with the learned potential PET-MAD (157 atoms): 4,146 s on 16 vCPUs (AMD EPYC).", "a search for a step's saddles with the learned potential PET-MAD, 2 runs (157 to 193 atoms): 3,173 to 3,398 s each on 16 vCPUs (AMD EPYC, Intel Xeon).", "a search for a fragment's poses among spectators with the learned potential PET-MAD (193 atoms): 3,599 s on 16 vCPUs (AMD EPYC).", "rev-vdW-DF2 search for a saddle and its ends in our DFT code, with the learned potential PET-MAD choosing the steps (193 atoms): 1,827 s on 16 vCPUs (Intel Xeon).", "r²SCAN+rVV10 single point on a slab in our DFT code, with a search for lower electronic states, 2 runs (164 to 193 atoms): 247 to 275 s each on 16 vCPUs (AMD EPYC).", "optB88-vdW single point on a slab in our DFT code, with a search for lower electronic states, 2 runs (164 to 193 atoms): 65 to 182 s each on 16 vCPUs (AMD EPYC, Intel Xeon).", "RPBE single point on a slab in our DFT code, with a search for lower electronic states, 2 runs (164 to 193 atoms): 53 to 55 s each on 16 vCPUs (AMD EPYC).", "rev-vdW-DF2 force constants of an adsorbate by finite differences in our DFT code, 5 runs (193 atoms): 1,583 to 3,044 s each on 16 vCPUs (AMD EPYC, Intel Xeon)."]}